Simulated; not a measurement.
{"formula": "La4NiGe2", "space_group": "P2_1/m", "property": "relaxed structure and formation energy", "method": {"name": "r²SCAN", "program": "dft", "known_error": "On alloys and other crystals with few anions or none in our tests, it missed measured formation enthalpies by 0.05 eV per atom and volumes by 1.5% on average. Its competing phases and elements may have used any of our builds. Put on one zero, their energies agreed within 0.13 meV per atom in nine of ten, but about one magnetic run in fifty ended in another state."}, "notes": ["A learned potential took the relaxation's first steps, and DFT finished it. No distortion of lower symmetry was looked for, except any that an order of spins or orbitals brings, so the crystal may be unstable against one.", "The hull is built from a list of measured and predicted phases of these elements, in the same method. Most of those were relaxed by a learned potential and then loosely by DFT, which in a few left the potential's cell as it was.", "In our tests the cohesive energies of 22 transition metals missed by 0.4 eV per atom on average, and a compound carries its elements' errors in proportion.", "The states at the Fermi level are averaged over about 0.1 eV.", "A label such as La1 counts that element's sites, in the structure's order.", "The formation energy is relative to double hcp La, ferromagnetic fcc Ni and diamond Ge.", "Our list of phases has no other structure of this formula, so none was compared."], "structure": {"cell": {"a": 6.641, "b": 6.916, "c": 8.927, "beta": 105.87}, "sites": [["La", "2e", 0.1678, 0.25, 0.0991], ["La", "2e", 0.7669, 0.25, 0.6255], ["La", "4f", 0.3054, 0.0028, 0.7435], ["Ni", "2e", 0.4437, 0.25, 0.3943], ["Ge", "2e", 0.1066, 0.25, 0.4322], ["Ge", "2e", 0.6785, 0.25, 0.9536]], "relaxed_in": "r²SCAN", "before_relaxation": {"source": "a calculated one from the Alexandria database", "space_group": "P2_1/m", "cell": {"a": 6.658, "b": 6.874, "c": 8.92, "beta": 105.25}, "sites": [["La", "2e", 0.1666, 0.25, 0.0973], ["La", "2e", 0.7734, 0.25, 0.6306], ["La", "4f", 0.3076, 0.0032, 0.7425], ["Ni", "2e", 0.4425, 0.25, 0.3967], ["Ge", "2e", 0.1005, 0.25, 0.4304], ["Ge", "2e", 0.6787, 0.25, 0.9557]]}}, "values": {"formation_energy_eV_per_atom": -0.644, "energy_above_hull_meV_per_atom": 89, "cohesive_energy_eV_per_atom": 4.66, "band_gap_eV": 0.0, "states_at_fermi_level_per_eV_per_atom": 0.47, "unenhanced_sommerfeld_coefficient_mJ_per_K2_per_mol_of_atoms": 1.11, "density_g_per_cm3": 6.4, "volume_Å3_per_atom": 28.17, "magnetic_order": "none", "dimensions_of_bonding": 3, "is_polar": false, "nearest_neighbours_Å": {"Ni–Ge": 2.35, "La–Ni": 2.54, "La–Ge": 3.11}, "neighbours": {"La1": "1 Ni at 2.77 Å, 5 Ge (2 at 3.11 to 3.15 and 3 at 3.67 to 3.95 Å) and 4 La (2 at 3.82 and 2 at 3.93 Å)", "La2": "1 Ni at 2.54 Å, 2 Ge at 3.14 and 3.19 Å and 6 La (2 at 3.64, 2 at 3.84 and 2 at 3.90 Å) [2 more Ge at 3.63 Å]", "La3": "1 Ni at 2.91 Å, 4 Ge at 3.17 to 3.26 Å and 7 La at 3.42 to 3.93 Å [1 more Ni at 3.88 Å]", "Ni": "1 Ge at 2.35 Å and 4 La (1 at 2.54, 1 at 2.77 and 2 at 2.91 Å)", "Ge1": "1 Ni at 2.35 Å and 6 La at 3.11 to 3.26 Å [2 more La at 3.63 Å]", "Ge2": "9 La (6 at 3.14 to 3.20 and 3 at 3.67 to 3.95 Å)"}, "shortest_distances_of_other_pairs_Å": {"Ni–Ni": 3.91}, "lowest_mixture_of_other_formulas": [{"formula": "La11Ni4Ge6", "space_group": "C2/m", "share_of_atoms": 0.474, "formation_energy_eV_per_atom": -0.745, "structure_is_from": "the Materials Project"}, {"formula": "La5NiGe2", "space_group": "Pbam", "share_of_atoms": 0.421, "formation_energy_eV_per_atom": -0.659, "structure_is_from": "Alexandria"}, {"formula": "La4Ge3", "space_group": "I-43d", "share_of_atoms": 0.105, "formation_energy_eV_per_atom": -0.974, "structure_is_by_analogy": true}], "energy_above_that_mixture_meV_per_atom": 89}, "notes_on_the_results": {"notes": ["No lower state came from starting with parallel or opposed spins."]}, "run_times": {"relaxation_and_ground_state": ["The learned potential PET-OMat, first guess at the structure, which DFT may not use (14 atoms): 9 s on 4 vCPUs (Intel Xeon).", "r²SCAN single point, 4 runs (14 atoms): from 14 s (100 k-points, light settings) to 81 s (24 k-points, spin-polarised) on 4 vCPUs, summing to 2.3 min.", "r²SCAN single point, 9 runs: from 18 s (14 atoms, 90 k-points, spin-polarised, light settings) to 74 s (28 atoms, 48 k-points, spin-polarised, light settings) on 16 vCPUs, summing to 6.2 min.", "r²SCAN relaxation (14 atoms, 96 k-points, 7 steps): 20 s on 16 vCPUs (AMD EPYC).", "r²SCAN single point with band energies (14 atoms, 120 k-points, bands at 182 k-points): 22 s on 16 vCPUs (AMD EPYC).", "Together these used 2.0 vCPU-hours."]}}